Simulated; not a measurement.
{"formula": "AsPS3", "space_group": "Ima2", "property": "second-order optical susceptibility", "method": {"name": "r²SCAN perturbation theory to third order, for the electrons at low frequency with the ions held, on the structure from r²SCAN+rVV10", "program": "The DFT code, with our own scripts for the figures over directions", "known_error": "In our tests on 17 crystals with gaps over 1.5 eV in r²SCAN, a main entry was typically 15% from the one measured with infrared light and at worst 3 times it, in NaNO₂, and small entries were far rougher."}, "notes": ["The response has local fields but no excitons, and keeps r²SCAN's own gap, which is about 2.0 eV on its k-mesh, though a mesh can miss the band edges.", "d is half of χ⁽²⁾, in Voigt's notation with x, y and z along a, b and c. Symmetry, and Kleinman's at low frequency, gives the entries that aren't listed, and all change sign in the inverted crystal.", "A powder's d is Kurtz and Perry's root mean square over orientations, which ignores phase matching. The largest d is a size, without its sign.", "Miller's ratio is the powder's d over the cube of the mean linear susceptibility.", "The remaining notes are on the crystal's structure and ground state.", "The gap in r²SCAN+rVV10 is typically 20 to 30% too narrow, by our tests."], "caution": "The crystal's structure or ground state is in some doubt; see the notes after the results.", "values": {"powder_d_pm_per_V": 12.0, "largest_d_with_pump_and_harmonic_polarised_alike_pm_per_V": 29.3, "light_polarised_for_that_d": "along c", "d_pm_per_V": {"d33": -29.3, "d32": 2.93, "d31": 2.4}, "refractive_indices_for_light_polarised": {"along a": 2.543, "along b": 2.065, "along c": 2.005}, "miller_ratio_pm_per_V": 0.199}, "structure": {"cell": {"a": 6.319, "b": 7.033, "c": 12.229}, "sites": [["As", "4b", 0.25, 0.1797, 0], ["P", "4b", 0.25, 0.6672, 0.4755], ["S", "4b", 0.25, 0.7817, 0.6202], ["S", "8c", -0.0005, 0.7413, 0.3709]], "relaxed_in": "r²SCAN+rVV10", "starting_structure": "a calculated one from the Alexandria database"}, "ground_state": {"method": "r²SCAN+rVV10", "program": "dft", "energy_above_hull_meV_per_atom": 103, "magnetic_order": "none"}, "notes_on_the_results": {"notes": ["The remaining notes are on the crystal's structure and ground state.", "In a separate calculation of its elastic constants at 0 K, a strain lowered the structure's energy, so it came out mechanically unstable. These values are for it undistorted."]}, "run_times": {"this_property": ["r²SCAN DFPT Raman tensors and χ⁽²⁾ with their ground state (10 atoms, 4×4×4 k-mesh, 6×6×6 k-mesh for the density and further k-points of its own for the field's response): 3.6 min on 16 vCPUs (Intel Xeon)."]}}